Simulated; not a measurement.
{"formula": "K2Ni2HfSe4", "space_group": "P-1", "property": "altermagnetism and spin splitting", "method": {"name": "r²SCAN", "program": "dft", "known_error": "Its classing of a given order agreed with a second analysis for all 137 antiferromagnets in our tests, so it is as sure as the calculated order and structure."}, "notes": ["The values leave out spin–orbit coupling.", "The remaining notes are on the crystal's structure and ground state.", "r²SCAN's large moments can open a gap in a chalcogenide or pnictide of Fe, Co or Ni that is really a metal, as FeSe is, though a real gap may also be over twice as wide.", "r²SCAN can choose the wrong magnetic order, or give one to a crystal that really has none."], "caution": "The crystal's structure or ground state is in some doubt; see the notes after the results.", "values": {"is_altermagnet": false, "largest_spin_moment_within_a_sphere_μB": 0.85}, "structure": {"cell": {"a": 3.864, "b": 7.459, "c": 7.798, "alpha": 108.54, "beta": 90.53, "gamma": 104.99}, "sites": [["K", "2i", 0.1388, 0.2674, 0.5612], ["Ni", "2i", 0.3456, 0.6196, 0.0063], ["Hf", "1a", 0, 0, 0], ["Se", "2i", 0.1758, 0.3903, 0.1822], ["Se", "2i", 0.4779, 0.957, 0.2249]], "relaxed_in": "r²SCAN", "starting_structure": "a calculated one from the Alexandria database"}, "ground_state": {"method": "r²SCAN", "program": "dft", "energy_above_hull_meV_per_atom": 43, "magnetic_order": "antiferromagnetic"}, "notes_on_the_results": {"notes": ["In the calculated order, spins are parallel out to 2.37 Å, and opposed in all of the Ni–Ni pairs at 2.78 Å and in all at 3.86 Å. The real crystal's pattern can be another.", "It isn't an altermagnet, since a translation takes one spin's atoms to the other's, which makes the two spins' bands the same at every k-point. None of the orders that were searched is one.", "The remaining notes are on the crystal's structure and ground state.", "The crystal's relaxation began in space group C2/m with 9 atoms in the primitive cell, and didn't keep that symmetry.", "Against the structure on which the magnetic orders were first compared, the lowest one's relaxation shifts atoms by up to 0.14 Å.", "The ground state's band edges weren't searched for again with spin–orbit coupling, so its gap with that may be too wide."]}}